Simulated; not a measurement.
{"formula": "Mo3Cr3Ge2", "space_group": "Pmm2", "property": "magnetic ordering temperature, exchange couplings and magnons", "method": {"name": "r²SCAN linear response, with a classical Monte Carlo", "program": "The DFT code and UppASD 6.0.2"}, "notes": ["The spins are turned slightly, with all the electrons free to relax, and the energy is mapped on E = −Σ J e·e over pairs of unit vectors, so a positive J favours parallel spins.", "The model leaves out anisotropy, which can hold a collinear order against a small gain.", "The Curie–Weiss temperature is much rougher than an ordering temperature, and can have the wrong sign where couplings compete.", "A coupling's neighbours are the number of such pairs that an atom of its first site has, on average.", "An element's sites are numbered as they come in the structure.", "The remaining notes are on the crystal's structure and ground state.", "r²SCAN puts the magnetic metals Cr, Fe and Co too low in energy beside many of their compounds, so one that has been made can seem unstable, most of all where that element is among its competing phases.", "r²SCAN can give a metal moments that are too large, or that the real one lacks, and can choose the wrong order."], "caution": "Some of these results are doubtful; see the notes after them.", "values": {"curie_temperature_K": null, "mean_field_temperature_K": null, "curie_weiss_temperature_K": -1670, "model_keeps_the_order": false, "magnon_bandwidth_meV": null, "mean_spins_with_what_they_induce_μB": {"Cr1": 1.19, "Cr2": 1.98}, "chief_couplings": [{"pair": "Cr2–Cr2", "distance_Å": 2.36, "neighbours": 1, "spins": "opposed", "J_meV": -247.9}, {"pair": "Cr2–Cr2", "distance_Å": 2.4, "neighbours": 1, "spins": "opposed", "J_meV": -190.0}, {"pair": "Cr2–Cr2", "distance_Å": 4.76, "neighbours": 1, "spins": "parallel", "J_meV": 11.0}, {"pair": "Cr2–Cr2", "distance_Å": 4.76, "neighbours": 1, "spins": "parallel", "J_meV": 4.0}, {"pair": "Cr1–Cr2", "distance_Å": 2.97, "neighbours": 2, "spins": "parallel", "J_meV": -41.1}, {"pair": "Cr1–Cr2", "distance_Å": 2.97, "neighbours": 2, "spins": "opposed", "J_meV": -29.3}, {"pair": "Cr1–Cr2", "distance_Å": 4.55, "neighbours": 2, "spins": "opposed", "J_meV": -8.4}, {"pair": "Cr1–Cr2", "distance_Å": 4.55, "neighbours": 2, "spins": "parallel", "J_meV": -2.6}, {"pair": "Cr1–Cr1", "distance_Å": 4.81, "neighbours": 2, "spins": "parallel", "J_meV": 35.2}]}, "structure": {"cell": {"a": 4.759, "b": 4.916, "c": 4.811}, "sites": [["Mo", "1a", 0, 0, 0], ["Mo", "2h", 0.5, 0.2514, 0.2447], ["Cr", "1a", 0, 0, 0.5056], ["Cr", "2f", 0.248, 0.5, 0.7485], ["Ge", "1b", 0, 0.5, 0.2526], ["Ge", "1c", 0.5, 0, 0.7388]], "relaxed_in": "r²SCAN", "starting_structure": "a calculated one from the Open Quantum Materials Database"}, "ground_state": {"method": "r²SCAN", "program": "dft", "energy_above_hull_meV_per_atom": 75, "magnetic_order": "ferrimagnetic", "kind_of_order_is_decided_in_this_method": false}, "notes_on_the_results": {"notes": ["In this calculation it is a metal. The moment on Mo1 (0.33 μB) counts as induced, and not as a spin. Induced moments are by Hirshfeld's partitioning.", "All of one atom's couplings add up to: Cr1 +70.2, Cr2 +437 meV. In such a sum each counts as positive where it favours this order. The model fades them out between 12 and 24 Å, and each sum is of the faded ones, though the chief couplings are given whole. In the model, parallel spins lie 345 meV per spin above this order, with the structure held.", "Cooled in UppASD, the model ends in a spiral or canted state, 18 meV per spin below this order. That gain is 10.3% of the cooled state's energy. In that state the Cr1–Cr2 pairs at 2.97 Å that are parallel in this order have a mean cosine of −0.12, and the Cr1–Cr2 pairs at 2.97 Å that are opposed in this order have a mean cosine of −0.12.", "In a classical Monte Carlo (UppASD) the cooled state orders at 382 K, against 1840 K in mean field. Since that state isn't the collinear order that was calculated, neither of its temperatures is given as a value. Couplings from small turns may not hold so far from the calculated order, so they suggest only that turning some spins would lower it. Pairs with the small moments of Cr1 carry 35% of the couplings. Such moments change their size as they turn, which the model leaves out, so the temperatures are rough. In a ferrimagnet the Curie–Weiss temperature describes only the susceptibility far above the transition, and says little about the transition itself.", "The response is on a k-mesh of 882 points, with a smearing of 0.1 eV.", "A metal's distant couplings converge slowly. In our test on 142 metals of up to 16 atoms, by the force theorem, a k-mesh 1.5 times as fine, with the couplings faded out by 36 Å, changed the mean-field temperature by a median 1%. It changed those stiffnesses and magnon speeds that we would give as values by a median 3%, and one in ten by over 14%, and it reversed the order's stability against small turns in 9 of the metals.", "The remaining notes are on the crystal's structure and ground state.", "The magnetic order is undecided, since most of the net moment is that of Cr spins, alone or in chains or layers, on which the other spins' couplings largely cancel, and no order was obtained that differs only in that these alternate.", "In its magnetic order, a distortion shifts atoms by up to 0.02 Å, which is averaged out in the structure that is given."]}, "run_times": {"this_property": ["r²SCAN single point (8 atoms, 128 k-points, spin-polarised, light settings): 14 s on 4 vCPUs (AMD EPYC).", "r²SCAN single point with exchange couplings (8 atoms, 882 k-points, spin-polarised): 20 min on 16 vCPUs (Intel Xeon).", "UppASD, classical Heisenberg Monte Carlo temperature scan with the model's ground state (3 spins and 2,285 couplings per cell, supercells of some thousands of spins): 9.3 min on 4 vCPUs (AMD EPYC).", "Together these used 6.0 vCPU-hours."]}}